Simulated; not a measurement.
{"formula": "Ta3N5", "space_group": "Cmcm", "property": "a dopant's or impurity's charge states, levels and formation energy", "of": {"defect": "F on N's site", "site": ["N", "8f", 0, 0.047, 0.1187]}, "series": ["Guests on N's site in Ta3N5 (Cmcm)", "F on N's site in different crystals"], "results": {"r²SCAN": {"method": {"name": "r²SCAN supercell at one k-point, searched from several starting structures in PBEsol, corrected for its size, and set against HSE06's band edges, with the energies of the states that are stable or nearly so from a larger supercell of 160 atoms", "program": "VASP 6.6.1 for the supercells and the alignment of the band edges, and our DFT code for the host's permittivities, gap in HSE06 and competing phases, with our own scripts for the search, the relaxations and the size correction", "known_error": "As it's run here, against 16 measured levels of s and p elements on a site (12 in Si or Ge), this method was 0.09 eV off on average, or 7% of the gap (34% at worst), where guessing mid-gap is 31% off. That passed our mark. It gave no value for 2 more. The tests of the method as it's run here weren't blind: the calculation, and our rules for which values count, were refined after results on those cases had been seen, though nothing was fitted to them. Formation energies were checked only for 8 interstitial 3d metals in Si, and were 0.43 eV (16%) from measured ones on average, and mostly too low.", "formation_energies": "They are VASP's, all lowered by 0.12 eV, which is our DFT code's difference from it on single points at a charge of +2, each with its own elements. That is because VASP's PAW files here are lighter."}, "values": {"host_band_gap_in_HSE06_eV": 2.27, "stable_charges": [2, 1, 0], "further_charges_may_be_stable": true, "transition_levels": [{"charges": "+2/+1", "rests_on": "a hydrogen-like model with r²SCAN's band mass", "above_valence_band_eV": 2.26, "below_conduction_band_eV": 0.01, "kind": "shallow donor"}, {"charges": "+1/0", "rests_on": "a hydrogen-like model with r²SCAN's band mass", "above_valence_band_eV": 2.27, "below_conduction_band_eV": 0.0, "kind": "shallow donor"}], "formation_energy_with_fermi_level_at_valence_band_top_eV": {"+2": -3.43, "+1": -1.17, "0": 1.1}, "formation_energy_with_fermi_level_in_mid_gap_eV": -1.16, "growth_for_these_energies": {"chemical_potentials_from_elements_at_0_K_eV": {"F": -3.82, "N": -0.98}, "in_equilibrium_with": ["solid Ta₃N₄ (structure from our own calculations)", "solid TaF₅ from the Materials Project"]}}, "bader_charges": {"method": "Bader's partition of r²SCAN's density in our DFT code, on VASP's structures and spins, in units of e. They are usually much smaller than formal charges.", "by_the_cell's_charge": {"+2": {"guest": -0.8, "atom_that_it_replaces": -1.56, "nearest_neighbours": [{"element": "Ta", "count": 3, "mean_charge": 2.74, "in_the_perfect_crystal": 2.71}, {"element": "N", "count": 2, "mean_charge": -1.61, "in_the_perfect_crystal": -1.61}]}}}, "second_code": {"method": "Our DFT code repeated the stable states in r²SCAN as single points on VASP's structures and spins, with its own PAW files and its own energies of the elements. It then searched each for a lower electronic state, with the spin free and the atoms held. The structures, the band edges, any change in a larger supercell and any hydrogen-like estimate are taken from the first calculation, so those aren't checked.", "formation_energy_from_the_elements_in_mid_gap": {"VASP_eV": -3.87, "dft_eV": -3.99, "difference_as_percent": -3.2}, "search_by_charge": {"+2": "It found no state more than 0.05 eV lower."}}}, "HSE06": {"method": {"name": "HSE06 supercell at one k-point, with the atoms relaxed from where r²SCAN left them after a search in PBEsol, and corrected for its size, with r²SCAN's changes of energy in a larger supercell of 160 atoms", "program": "Our DFT code, after the semilocal runs in VASP 6.6.1, with our own scripts for the search, the relaxations and the size correction", "known_error": "As it's run here, against 18 measured levels of s and p elements on a site (13 in Si or Ge), this method was 0.08 eV off on average, or 9% of the gap (36% at worst), and mostly too high, where guessing mid-gap is 32% off. That passed our mark. The tests of the method as it's run here weren't blind: the calculation, and our rules for which values count, were refined after results on those cases had been seen, though nothing was fitted to them."}, "values": {"host_band_gap_eV": 2.27, "stable_charges": [2, 1, 0], "further_charges_may_be_stable": true, "transition_levels": [{"charges": "+2/+1", "rests_on": "a hydrogen-like model with r²SCAN's band mass", "above_valence_band_eV": 2.26, "below_conduction_band_eV": 0.01, "kind": "shallow donor"}, {"charges": "+1/0", "rests_on": "a hydrogen-like model with r²SCAN's band mass", "above_valence_band_eV": 2.27, "below_conduction_band_eV": 0.0, "kind": "shallow donor"}]}}, "DD-RSH-CAM": {"method": {"name": "DD-RSH-CAM supercell at one k-point, with the atoms relaxed from where r²SCAN left them after a search in PBEsol, and corrected for its size, with r²SCAN's changes of energy in a larger supercell of 160 atoms", "program": "Our DFT code, after the semilocal runs in VASP 6.6.1, with our own scripts for the search, the relaxations and the size correction", "known_error": "As it's run here, against 16 measured levels of s and p elements on a site (13 in Si or Ge), this method was 0.10 eV off on average, or 10% of the gap (42% at worst), and mostly too high, where guessing mid-gap is 31% off. That passed our mark. It gave no value for 2 more. The tests of the method as it's run here weren't blind: the calculation, and our rules for which values count, were refined after results on those cases had been seen, though nothing was fitted to them."}, "values": {"host_band_gap_eV": 2.31, "stable_charges": [2, 1, 0], "further_charges_may_be_stable": true, "transition_levels": [{"charges": "+2/+1", "rests_on": "a hydrogen-like model with r²SCAN's band mass", "above_valence_band_eV": 2.3, "below_conduction_band_eV": 0.01, "kind": "shallow donor"}, {"charges": "+1/0", "rests_on": "a hydrogen-like model with r²SCAN's band mass", "above_valence_band_eV": 2.31, "below_conduction_band_eV": 0.0, "kind": "shallow donor"}]}}}, "agreement": "The functionals r²SCAN, HSE06 and DD-RSH-CAM agree that this defect can turn positive (a donor level), and that it is stable at a charge of +2, +1 and 0. A level counts here however deep it is, and needn't dope the crystal. Further charges may be stable in each. Of the levels that can be compared, (+2/+1) differs most: r²SCAN, HSE06 and DD-RSH-CAM make it shallow by the same hydrogen-like model, and differ by under 1% of the gap. These results aren't independent: the hybrids start from r²SCAN's structures and spins, or from each other's, and try no other charge, and r²SCAN takes HSE06's band edges.", "formation_energy_from_the_elements_in_mid_gap": {"about": "The guest comes from its element at 0 K, and any atom that it replaces returns to its own, so no compound limits their chemical potentials. The Fermi level is in the middle of HSE06's gap, and each method has its own lowest charge there. The elements have r²SCAN's structures and magnetic orders in each method, but for weak moments and moves worth under 0.05 eV, and any change that r²SCAN found in a larger supercell is added in each. Unless it's noted otherwise, the r²SCAN and rev-vdW-DF2 values are VASP's, shifted by our DFT code's difference from it on single points in r²SCAN. The HSE06 value comes from the same code and supercells as its levels, with no dispersion forces. The rev-vdW-DF2 value comes from single points in VASP on r²SCAN's structures and spins, at each charge within 0.5 eV of the lowest in r²SCAN. HSE06's and rev-vdW-DF2's formation energies haven't been checked against measurements.", "r²SCAN": {"program": "VASP, shifted towards our DFT code", "charge": 2, "energy_eV": -3.99}, "HSE06": {"program": "our DFT code", "charge": 2, "energy_eV": -4.14, "by_charge_with_fermi_level_at_valence_band_top_eV": {"+2": -6.42}}, "rev-vdW-DF2": {"program": "VASP, shifted towards our DFT code", "charge": 2, "energy_eV": -3.57}, "agreement": {"on_the_sign": "they agree", "spread_eV": 0.57, "spread_as_percent_of_the_mean_size": 15}}, "explaining_quantities": {"about": "These are for the first supercell, and the charges that came out stable, except those whose energy is only an estimate. Each functional relaxes from the last one's structure, and stops once it's predicted to gain under 8 meV more (16 in r²SCAN, after its first step), so distances may be a few hundredths of an Å off its own minimum, or still the last one's. One k-point can split bonds that should be equal, by as much as 6% for a soft centre in a narrow gap, and so a splitting of that size doesn't show a real distortion. A guest's move off its site may be false too. Orbitals are Kohn–Sham ones at the supercell's one k-point, which misses the band edges, and count from that functional's own valence-band top with no correction for the cell's charge, so they aren't transition levels. The nearest atoms needn't all be bonded.", "host_band_edges_on_r²SCAN's_structure_with_the_mean_potentials_aligned": {"r²SCAN": {"valence_band_top_eV": 0.0, "conduction_band_bottom_eV": 1.58}, "HSE06": {"valence_band_top_eV": -0.42, "conduction_band_bottom_eV": 1.85}}, "host_static_permittivity_in_r²SCAN_principal_values": [33.6, 38.1, 57.0], "r²SCAN": {"moments_and_shares": "within VASP's atomic spheres", "nearest_atoms_of_the_replaced_atom_Å": {"Ta": [1.95, 2.04, 2.05]}, "by_charge": {"+2": {"no_atom_moved_in_this_functional": true, "nearest_atoms_Å": {"Ta": [2.16, 2.23, 2.31], "N": [2.56, 2.6, 2.65]}, "guest_off_its_site_Å": 0.05, "largest_move_of_a_host_atom_Å": 0.26, "the_cell's_moment_μB": 0, "highest_filled_orbital": {"eV": -0.27, "percent_on_the_guest": 0}, "lowest_empty_orbital": {"eV": 2.04, "percent_on_the_guest": 0}}}}, "HSE06": {"moments_and_shares": "Hirshfeld's and Voronoi's, in our DFT code", "nearest_atoms_of_the_replaced_atom_Å": {"Ta": [1.95, 2.04, 2.04]}, "by_charge": {"+2": {"nearest_atoms_Å": {"Ta": [2.16, 2.23, 2.32], "N": [2.56, 2.61, 2.64]}, "guest_off_its_site_Å": 0.06, "largest_move_of_a_host_atom_Å": 0.26, "the_cell's_moment_μB": 0, "highest_filled_orbital": {"eV": -0.29, "percent_on_the_guest": 0}, "lowest_empty_orbital": {"eV": 2.78, "percent_on_the_guest": 0}}}}, "DD-RSH-CAM": {"moments_and_shares": "Hirshfeld's and Voronoi's, in our DFT code", "nearest_atoms_of_the_replaced_atom_Å": {"Ta": [1.95, 2.04, 2.04]}, "by_charge": {"+2": {"nearest_atoms_Å": {"Ta": [2.15, 2.23, 2.31], "N": [2.55, 2.6, 2.65]}, "guest_off_its_site_Å": 0.06, "largest_move_of_a_host_atom_Å": 0.25, "the_cell's_moment_μB": 0, "highest_filled_orbital": {"eV": -0.29, "percent_on_the_guest": 0}, "lowest_empty_orbital": {"eV": 2.82, "percent_on_the_guest": 0}}}}}, "structure": {"host": {"relaxed_in": "r²SCAN", "relaxed_by": "our DFT code", "cell": {"a": 3.872, "b": 10.262, "c": 10.298}, "sites": [["Ta", "4c", 0, 0.1966, 0.25], ["Ta", "8f", 0, 0.1334, 0.56], ["N", "4c", 0, 0.763, 0.25], ["N", "8f", 0, 0.047, 0.1187], ["N", "8f", 0, 0.3079, 0.0741]], "starting_structure": "a measured one from the Crystallography Open Database"}, "defect_in_r²SCAN": {"supercell_vectors_Å": [[0.0, -10.262, 0.0], [0.0, 0.0, 10.298], [-9.681, -5.131, 0.0]], "the_16_nearest_atoms_from_the_guest_by_charge_Å": {"+2": [["Ta", 0.0, -2.03, -0.73], ["Ta", -0.01, 1.66, 1.49], ["Ta", 0.0, 1.03, -2.07], ["N", 0.0, -0.91, -2.39], ["N", -0.01, 2.55, -0.49], ["N", -0.01, 0.07, 2.65], ["N", 1.95, -2.41, -0.47], ["N", -1.95, -2.41, -0.47], ["N", -0.01, -2.86, 1.32], ["N", 1.95, 1.52, -2.02], ["N", -1.95, 1.52, -2.01], ["N", 1.93, 2.26, 1.35], ["N", -1.95, 2.28, 1.36], ["Ta", 0.0, -1.82, 3.25], ["Ta", 1.92, 3.29, -0.61], ["Ta", -1.92, 3.29, -0.6]]}}}, "notes": {"on all the methods": ["Charges from +2 to 0 were calculated, in a supercell of 80 atoms whose images lie 10.3 Å apart. There, at one mean-value k-point, away from Γ, VASP relaxed 40 defect structures with PBEsol, and then, with r²SCAN, the best at each charge that the defect held. A relaxation stops, often at its first step in the second functional, once it is predicted to gain under 4 meV more in the first or 8 meV in the second (16 after its first step), and that gain is counted. One that runs out of steps may have up to 50 meV left. The size correction (after Kumagai and Oba) uses a static permittivity of 34 to 57 by axis. Of the structures in PBEsol, 4 began from random distortions on the reported site, at a charge of +2. Where PBEsol left other forms near the best there, the lowest few were relaxed in r²SCAN too. That stage found no clearly lower state that is counted. Each of three sites of N had its own search through the charges. The numbers here are for the site N2, on which the defect costs least in r²SCAN, to within 0.05 eV, at a charge of +2.", "No run was made at a negative charge, since the search stops where PBEsol shows no level of the defect's own for more electrons, so such a state isn't ruled out.", "The levels on the other sites are only for information, and are from r²SCAN's energies in the first supercell, counted from HSE06's valence-band top. On N3 it costs 0.22 eV more in mid-gap, and has (+2/+1) shallow, about 0.014 eV from the conduction-band bottom by a hydrogen-like model; (+1/0) shallow, under 0.01 eV from the conduction-band bottom by a hydrogen-like model. On N1 it costs 0.43 eV more in mid-gap, and has (+2/+1) shallow, about 0.014 eV from the conduction-band bottom by a hydrogen-like model; (+1/0) shallow, under 0.01 eV from the conduction-band bottom by a hydrogen-like model.", "Only the nearest neighbours are listed, so longer bonds may be left out.", "An element's sites are numbered in the order in which the structure lists them.", "Every value leaves out spin–orbit coupling, which in r²SCAN hardly changes the host's gap.", "The host was relaxed with its symmetry kept. On a coarser k-mesh that both codes took, VASP's gap with the supercell's PAW files differs from our DFT code's in HSE06 by −0.074 eV (−3.2%), and in DD-RSH-CAM by −0.147 eV (−6.4%). The conduction-band bottom is set by our DFT code's gap, so depths below it from VASP's cells would change by as much against VASP's own.", "DD-RSH-CAM's share of exact exchange comes from the electronic permittivity in r²SCAN, and wasn't made self-consistent. Fitted to the screening in the random-phase approximation on r²SCAN's bands, its inverse range is 1.43 Å⁻¹.", "The search can still miss a lower structure. In 91 settled defects of a random sample, twelve further random starting structures at each charge that they held lowered the least energy at some Fermi level by over 0.1 eV in 11, in r²SCAN's first supercell. The median of those falls was 0.4 eV (17% of the gap), and the largest 1.9 eV. Counting unstable charges too, 27 of 424 states fell by over 0.1 eV. This record's values include no such further random structures.", "To scale any error here, 0.1 eV is 4.4% of this crystal's gap in HSE06. The tests and other runs of ours that the methods' notes cite mostly used earlier builds of the programs."], "on r²SCAN": ["Aligned by the mean electrostatic potential, HSE06's valence-band top lies 0.42 eV below r²SCAN's, and its conduction-band bottom 0.26 eV above r²SCAN's, whose gap is 1.58 eV with the supercell's settings. Unless it is said below, a deep level stays put while those edges move, so its depth changes by that edge's shift.", "With r²SCAN, VASP also relaxed the states that are stable or nearly so in a larger supercell, of 160 atoms whose images lie 12.9 Å apart, and corrected them likewise. That changed their energies by −0.05 eV at +2. The results include those changes, while the structures are the first cell's. Any other charge takes the change of the nearest one that was repeated. Counting from the valence-band top, the first cell alone gave (+2/+1) shallow, about 0.014 eV from the conduction-band bottom by a hydrogen-like model; (+1/0) shallow, under 0.01 eV from the conduction-band bottom by a hydrogen-like model.", "The level (+2/+1) is shallow: no deeper state of its electron was found by a search that began in PBEsol, and a hydrogen-like model with a calculated band mass of 0.46 free-electron masses binds it by roughly 0.014 eV. The level (+1/0) is shallow: no deeper state of its electron was found by a search that began in PBEsol, and a hydrogen-like model with a calculated band mass of 0.46 free-electron masses binds it by under 0.01 eV.", "At a charge of +2, it has 3 Ta at 2.16 to 2.31 Å and 2 N at 2.56 to 2.60 Å, where N had 3 Ta at 1.95 to 2.05 Å and 2 N at 2.63 to 2.72 Å.", "By these energies the crystal can't form from N₂ at 1000 K and 1 bar (−1.03 eV for N), so the growth that needs the least of that gas is taken, whether or not it is the best.", "With the Fermi level less than 1.71 eV above the valence-band top its energy is below zero, so it would form until it had pushed the Fermi level back.", "The chemical potentials rest on energies at 0 K in r²SCAN, by our DFT code, of the elements, the host and any competing phases, each relaxed within its symmetry and searched for lower magnetic states in small cells. Those phases were picked from lists of known and predicted crystals by earlier calculations and learned potentials' estimates, so one may have been missed. Unmeasured cells that seem to be only the host with a little of the guest weren't counted.", "The potentials depend on a compound of which our lists have no measured structure. If it isn't really so stable, the defect would usually cost less.", "The potentials depend on a compound that is made of molecules, and is counted as a solid at 0 K. If it's a gas in a real growth, the defect's cost could differ by an eV or more."], "on HSE06": ["Our DFT code then relaxed the perfect cell and two of the defect's structures in HSE06, on the same lattice. The perfect cell's atoms moved by up to 0.01 Å, which gained 0.03 eV, and the defect's structures were given the same moves beforehand. The valence-band top and the gap of 2.27 eV are HSE06's by our DFT code for the crystal's own cell, whose atoms were relaxed likewise, but on a k-mesh and with its symmetry kept. That hardly changed the gap.", "At each structure's end our DFT code searched for a lower electronic state, with the net spin free. The atoms were held in that search, so it can miss a state that is lower only once they have moved. For the states that count it found none more than 0.03 eV lower.", "With r²SCAN, VASP also relaxed the states that are stable or nearly so in a larger supercell, of 160 atoms whose images lie 12.9 Å apart, and corrected them likewise. That changed their energies by −0.05 eV at +2. HSE06 wasn't run in that cell, and its energies at those charges are given the same changes. Any other charge takes the change of the nearest one that was repeated.", "As the Fermi level rises through the gap, the defect's charge goes from +2 to +1, then 0. (+2/+1) is shallow: no deeper state of its electron was found, and a hydrogen-like model with a calculated band mass of 0.46 free-electron masses binds it by roughly 0.014 eV. (+1/0) is shallow: no deeper state of its electron was found, and a hydrogen-like model with a calculated band mass of 0.46 free-electron masses binds it by under 0.01 eV. No negative state was found to be stable in the gap.", "Counting from the valence-band top, the study from r²SCAN's energies, in the same gap, has (+2/+1) shallow, about 0.014 eV from the conduction-band bottom by a hydrogen-like model; (+1/0) shallow, under 0.01 eV from the conduction-band bottom by a hydrogen-like model.", "At a charge of +2, it has 3 Ta at 2.16 to 2.32 Å and 2 N at 2.56 to 2.61 Å, where N had 3 Ta at 1.95 to 2.05 Å and 2 N at 2.61 to 2.71 Å.", "In HSE06 some of the charge is in a band at a charge of +1, so that state is left out.", "The defect's own relaxation in HSE06 gained 0.01 eV at +2.", "These further numbers aren't settled. A state at a charge of +1 isn't counted, since some of the charge is in a band. If it is counted, then by HSE06's own states, at +2 and +1, (+2/+1) lies 0.26 eV inside the conduction band. The energy of so spread an electron depends on the cell. At its one k-point, the perfect crystal's lowest empty level lies 0.55 eV above the conduction-band bottom, and the electron gains up to 0.13 eV by exchange with itself.", "A shallow level's depth isn't the hybrid's own, since the model takes the mass and permittivity that the study in r²SCAN used."], "on DD-RSH-CAM": ["Our DFT code then relaxed the perfect cell and two of the defect's structures in DD-RSH-CAM, on the same lattice. The perfect cell's atoms moved by up to 0.01 Å, which gained 0.04 eV, and the defect's structures were given the same moves beforehand. The valence-band top and the gap of 2.31 eV are DD-RSH-CAM's by our DFT code for the crystal's own cell, whose atoms were relaxed likewise, but on a k-mesh and with its symmetry kept. That widened the gap by 0.01 eV. DD-RSH-CAM's share of exact exchange falls from 100% at short range to 11% at long range, which is the inverse of the crystal's electronic permittivity, and is half way between at 0.3 Å. Where a band edge is made of d levels whose shell isn't full, DD-RSH-CAM's gap can be far too wide: by 1 to 3 eV in the monoxides from MnO to NiO (Liu et al., 2020, J. Phys.: Condens. Matter 32, 015502). In our tests it is 0.7 eV too wide in TiO₂, whose shell is empty, and in LiCoO₂, whose cobalt has no moment, it is 6.5 eV where HSE06 gives 4.2.", "At each structure's end our DFT code searched for a lower electronic state, with the net spin free. The atoms were held in that search, so it can miss a state that is lower only once they have moved. For the states that count it found none more than 0.03 eV lower.", "With r²SCAN, VASP also relaxed the states that are stable or nearly so in a larger supercell, of 160 atoms whose images lie 12.9 Å apart, and corrected them likewise. That changed their energies by −0.05 eV at +2. DD-RSH-CAM wasn't run in that cell, and its energies at those charges are given the same changes. Any other charge takes the change of the nearest one that was repeated.", "As the Fermi level rises through the gap, the defect's charge goes from +2 to +1, then 0. (+2/+1) is shallow: no deeper state of its electron was found, and a hydrogen-like model with a calculated band mass of 0.46 free-electron masses binds it by roughly 0.014 eV. (+1/0) is shallow: no deeper state of its electron was found, and a hydrogen-like model with a calculated band mass of 0.46 free-electron masses binds it by under 0.01 eV. No negative state was found to be stable in the gap.", "Counting from the valence-band top, the study from r²SCAN's energies, in HSE06's gap of 2.3 eV, has (+2/+1) shallow, about 0.014 eV from the conduction-band bottom by a hydrogen-like model; (+1/0) shallow, under 0.01 eV from the conduction-band bottom by a hydrogen-like model.", "At a charge of +2, it has 3 Ta at 2.15 to 2.31 Å and 2 N at 2.55 to 2.60 Å, where N had 3 Ta at 1.94 to 2.05 Å and 2 N at 2.61 to 2.71 Å.", "In DD-RSH-CAM some of the charge is in a band at a charge of +1, so that state is left out.", "The defect's own relaxation in DD-RSH-CAM gained 0.01 eV at +2.", "These further numbers aren't settled. A state at a charge of +1 isn't counted, since some of the charge is in a band. If it is counted, then by DD-RSH-CAM's own states, at +2 and +1, (+2/+1) lies 0.19 eV inside the conduction band. The energy of so spread an electron depends on the cell. At its one k-point, the perfect crystal's lowest empty level lies 0.55 eV above the conduction-band bottom, and the electron gains up to 0.19 eV by exchange with itself.", "A shallow level's depth isn't the hybrid's own, since the model takes the mass and permittivity that the study in r²SCAN used."]}, "run_times": ["HSE06 single point, with a search for lower states, in our DFT code (80 atoms): 697 s on 8 vCPUs (AMD EPYC).", "HSE06 relaxation, with a search for lower states, in our DFT code, 3 runs (80 atoms): 1,122 to 1,828 s each on 8 vCPUs (AMD EPYC, Intel Xeon).", "HSE06 band edges of the host in our DFT code, 2 runs (16 atoms): 31 to 105 s each on 16 vCPUs (AMD EPYC, Intel Xeon).", "HSE06 relaxation of the host's own cell in our DFT code (16 atoms): 104 s on 8 vCPUs (AMD EPYC).", "DD-RSH-CAM single point, with a search for lower states, in our DFT code (80 atoms): 940 s on 8 vCPUs (AMD EPYC).", "DD-RSH-CAM relaxation, with a search for lower states, in our DFT code, 3 runs (80 atoms): 724 to 3,551 s each on 8 vCPUs (AMD EPYC, Intel Xeon).", "DD-RSH-CAM band edges of the host in our DFT code, 2 runs (16 atoms): 102 to 138 s each on 16 vCPUs (Intel Xeon).", "DD-RSH-CAM relaxation of the host's own cell in our DFT code (16 atoms): 138 s on 8 vCPUs (AMD EPYC).", "HSE06 single point of a reference in our DFT code, 2 runs (2 atoms): 5 to 6 s each on 8 vCPUs (AMD EPYC).", "r²SCAN single point, with a search for lower states, in our DFT code, 2 runs (80 atoms): 92 to 94 s each on 8 vCPUs (AMD EPYC).", "r²SCAN single point of a reference in our DFT code, 2 runs (2 atoms): 4 to 5 s each on 8 vCPUs (AMD EPYC)."]}